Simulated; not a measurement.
{"fragment": "C2H6", "formula": "C2H6", "face": "Ni(111)", "about": "Part of a network of reactions for the thermal atomic layer deposition of Ni on itself. The slab was cut from the crystal at rev-vdW-DF2's lattice (a = 3.497 Å), and is 6.1 Å thick, with its lowest 50% of atoms held. It's a magnet in rev-vdW-DF2, with up to 0.7 μB on an atom, and the learned potentials that proposed its structures take no spin. In rev-vdW-DF2's tests of this slab with Cl, CO and an adatom, a finer k-mesh than the energies' moved an energy of adsorption by up to 0.01 eV (0.8%), a wider cell (where the site was the same) by 0.007 eV (0.4%), and more held layers by 0.01 eV (0.6%), where the percentages are of those energies' mean size. r²SCAN+rVV10 makes the clean slab a stronger magnet than rev-vdW-DF2 does (0.81 μB an atom against 0.65), and can stand apart on it: counted from CH₄ and H₂, it puts a C atom 0.48 eV higher, against at most 0.13 on the pure metals without spin.", "method": "Plane-wave PAW DFT. rev-vdW-DF2 made the structures and vibrations, from starts that learned potentials proposed, and r²SCAN+rVV10, optB88-vdW and RPBE are single points on those structures. optB88-vdW is close kin to rev-vdW-DF2, so their agreement shows little, and RPBE has no dispersion, so it binds large fragments too weakly. A star marks what is adsorbed. Each fragment is alone in its cell on a clean face, where a film that grows is crowded and rough. Energies are electronic, with no zero-point energy unless they say so. The slab is Ni64, with its lowest 32 atoms held, in a cell of 0.85 nm² by 22.5 Å, with a dipole correction. Its k-mesh is 2×2 shifted for structures and 3×3 shifted for energies, which are extrapolated from a Gaussian smearing of 0.2 eV. Each energy had a search for lower electronic states. rev-vdW-DF2's also tested for a magnet, and the other methods have spin only where it found one. Free molecules and solids were relaxed in rev-vdW-DF2 too, in cells and meshes of their own, and each method has one cutoff for them and the slab. Atoms count as bonded within 1.22 times the sum of their covalent radii plus 0.1 Å, and hollows of different stacking aren't told apart. Wavenumbers are with the slab held still, so by the reduced mass the stretch of a bond to one of its atoms is too low, by up to about half where that atom is much the lighter.", "search": "The learned potential PET-MAD relaxed 40 starts, which were made by docking it at random sites. It then tried 16 changes to the lowest. Another learned potential relaxed 96 more starts. DFT relaxed 5 of the proposed structures.", "known_errors": ["Against 9 binding energies of H, O and small molecules on Ru, Rh and Ir, derived from measurements, the mean absolute error was 0.33 eV (29% of the mean size) in rev-vdW-DF2, 0.49 (43%) in r²SCAN+rVV10, 0.33 (29%) in optB88-vdW and 0.29 (25%) in RPBE. In rev-vdW-DF2, all of them were too strong. RPBE's error is mostly that of NH₃ and two alkanes, which it binds too weakly or not at all. In rev-vdW-DF2, 7 differences between them of over 0.2 eV (0.61 on average) were 25% off, and 100% had the right sign. So rev-vdW-DF2 missed our pass mark (0.2 eV and 25%, with differences under 50% off and 85% right in sign). Trends between faces are barely tested. No measured case had a halogen, a precursor or a large ligand, or was on Mo or a compound.", "A random 75 early fragments were searched again, about three times as hard and from another seed. In rev-vdW-DF2 that found a state over 0.1 eV lower (3% of a mean formation energy) in 6 of them, by at most 0.8 eV. The larger ones among them had had about 50 to 65 starts on PET-MAD, where later ones have 112."], "adsorption_energy_eV": {"reaction": "C2H6(g) → C2H6*", "rev-vdW-DF2": -0.24, "r²SCAN+rVV10": -0.3, "optB88-vdW": -0.3, "RPBE": 0.17, "range": "0.47 eV, 186% of their mean size (0.06 eV without RPBE)", "signs": "differ, but only by RPBE's"}, "formation_energy_eV": {"reaction": "2 CH4(g) → C2H6* + H2(g)", "rev-vdW-DF2": 0.48, "r²SCAN+rVV10": 0.5, "optB88-vdW": 0.41, "RPBE": 0.99, "range": "0.58 eV, 97% of their mean size (0.09 eV without RPBE)", "signs": "agree"}, "desorption": {"about": "Whole, by detailed balance with an ideal gas, assuming that every collision sticks with no barrier, on 15 sites a nm². It may react sooner. The adsorbate's atoms vibrate harmonically on a rigid slab, with imaginary modes and those under 50 cm⁻¹ raised to that, which understates the entropy of what is loosely bound.", "°C": [200, 300, 400], "rev-vdW-DF2_zero_point_change_on_adsorbing_eV": -0.0, "free_energy_of_adsorption_at_10_Pa_eV": {"rev-vdW-DF2": [0.71, 0.9, 1.08], "r²SCAN+rVV10": [0.64, 0.83, 1.01], "optB88-vdW": [0.64, 0.83, 1.01]}, "log10_rate_constant_per_s": {"rev-vdW-DF2": [11.7, 12.0, 12.2], "r²SCAN+rVV10": [11.0, 11.4, 11.7], "optB88-vdW": [11.0, 11.4, 11.7], "range": [0.7, 0.6, 0.5]}, "unbound_at_this_structure_or_too_weakly_bound_for_a_rate_in": ["RPBE"]}, "in_rev-vdW-DF2": {"bonded": "no bond to the slab", "bonds_to_the_slab_Å": "none, and the nearest contact is 2.45 Å", "own_bonds_Å": {"C1–H2": 1.1, "C1–H3": 1.11, "C1–H4": 1.1, "C1–C5": 1.52, "C5–H6": 1.11, "C5–H7": 1.1, "C5–H8": 1.1}, "bader_charge_e": -0.02, "bader_charges_e": {"C1": 0.03, "H2": -0.0, "H3": -0.03, "H4": -0.01, "C5": 0.03, "H6": -0.03, "H7": -0.0, "H8": -0.01}, "work_function_eV": {"clean": 5.33, "with_it": 5.06}, "moment_of_the_cell_μB": {"clean": 41.45, "with_it": 41.4}, "largest_move_of_a_slab_atom_Å": 0.01, "wavenumbers_cm-1": "40 52 61 74 78 96 307 783 796 988 1158 1174 1351 1359 1421 1423 1439 1440 2848 2862 2962 2966 3000 3009", "structure_Å": "C1 0.00 0.00 3.36; H2 -0.54 -0.32 4.27; H3 -0.55 -0.41 2.50; H4 -0.07 1.10 3.29; C5 1.45 -0.47 3.36; H6 1.98 -0.14 2.45; H7 2.01 -0.07 4.22; H8 1.52 -1.57 3.40"}, "run_times": ["a search for a fragment's poses with the learned potential PET-MAD (72 atoms): 195 s on 16 vCPUs (AMD EPYC).", "relaxations with a learned potential, and not DFT (72 atoms): 7 s on one shared H100.", "rev-vdW-DF2 relaxation of a slab, 6 runs (64 to 72 atoms): 78 to 681 s each on 16 vCPUs (AMD EPYC, Intel Xeon).", "rev-vdW-DF2 single point on a slab, with a search for lower electronic states, 3 runs (64 to 72 atoms): 145 to 391 s each on 16 vCPUs (AMD EPYC, Intel Xeon).", "r²SCAN+rVV10 single point on a slab, with a search for lower electronic states, 2 runs (64 to 72 atoms): 487 to 550 s each on 16 vCPUs (AMD EPYC, Intel Xeon).", "optB88-vdW single point on a slab, with a search for lower electronic states, 2 runs (64 to 72 atoms): 158 to 502 s each on 16 vCPUs (AMD EPYC, Intel Xeon).", "RPBE single point on a slab, with a search for lower electronic states, 2 runs (64 to 72 atoms): 316 to 392 s each on 16 vCPUs (Intel Xeon).", "rev-vdW-DF2 force constants of an adsorbate by finite differences in the DFT code, 2 runs (72 atoms): 996 to 1,808 s each on 16 vCPUs (Intel Xeon)."]}